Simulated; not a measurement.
{"formula": "MgPd6Au5", "space_group": "Cmmm", "property": "optical response and colour of a metal", "method": {"name": "r²SCAN", "program": "our DFT code", "known_error": "In our tests on 21 metals, its reflectance near 633 nm missed the measured one by 4 percentage points in the median, but by 19 to 28 in copper, TiN and AuAl₂, and in an earlier test by 38 in VN."}, "notes": ["The spectrum is that of independent particles, without local fields or spin–orbit coupling. The free electrons' damping isn't calculated, but taken as 0.1 eV. The transitions between bands are smeared by 0.1 eV, and their lifetimes, which would smooth peaks and dips, are left out.", "A reflectance is a flat surface's at normal incidence, and the colour is that of its mirror reflection in daylight. They and ε are means over polarisations. The film is free-standing and has that mean ε, and the sunlight is AM1.5G. The sphere is far smaller than the wavelength, and a value for a range is a mean over photon energy.", "r²SCAN puts the filled d bands of Au too high, so any transitions from them begin too low, in a true metal by some tenths of an eV.", "The lowest plasmon is taken as the first energy at which ε₁ rises through zero with an ε₂ under 2, or under 5 if that zero is sharp."], "values": {"unscreened_plasma_energy_of_free_electrons_eV": 5.3, "least_unscreened_plasma_energy_over_polarisations_eV": 5.23, "polarisation_of_plasmon_and_onset": "none, as they are those of the mean ε", "lowest_plasmon_eV": null, "interband_onset_eV": null, "reflectance_percent": {"450 nm": 53, "550 nm": 60, "633 nm": 64, "650 nm": 65}, "permittivity_at_633_nm": {"ε1": -9.4, "ε2": 18}, "interband_ε2": {"0.5 eV": 31, "0.75 eV": 26, "1 eV": 30, "1.25 eV": 31, "1.5 eV": 29, "2 eV": 17, "3 eV": 9.8, "5 eV": 4.6}, "plasmonic_quality_−ε1/ε2_at_633_nm": 0.53, "colour_CIELAB": {"L*": 82, "a*": 1, "b*": 7, "C*": 7}, "sunlight_absorbed_by_an_opaque_piece_percent": 36, "daylight_through_a_10_nm_film_percent": 28, "width_of_hyperbolic_range_eV": 0.0, "absorption_of_a_small_sphere_in_water_um2_per_um3": {"400 to 700 nm": 21, "700 to 1350 nm": 4.7}, "mean_interband_ε2_from_800_to_2500_nm": 29}, "structure": {"cell": {"a": 4.494, "b": 13.489, "c": 6.401}, "sites": [["Mg", "2a", 0, 0, 0], ["Pd", "4l", 0, 0.5, 0.2417], ["Pd", "8n", 0, 0.1653, 0.2486], ["Au", "2d", 0, 0, 0.5], ["Au", "4i", 0, 0.3324, 0], ["Au", "4j", 0, 0.3355, 0.5]], "relaxed_in": "r²SCAN", "starting_structure": "a calculated one from the Alexandria database"}, "ground_state": {"method": "r²SCAN", "program": "our DFT code", "energy_above_hull_meV_per_atom": 20, "magnetic_order": "none"}, "repeats": [{"of": "a metal's optical spectrum", "report": ["Where the record gives no value, any figure that this repeat has for it isn't a value either.", "Optical spectrum by independent particles, in VASP with r²SCAN, on the structure that r²SCAN relaxed in our DFT code, without local fields or spin–orbit coupling. It takes from our DFT code what the highest bands add to ε₁. The free electrons' damping isn't calculated, but taken as 0.1 eV. VASP smears the transitions by 0.25 eV, against 0.1 in our DFT code, so more of the lowest ones' absorption can show at 0.5 eV.", "The free electrons' plasma energy is 4.94 eV (5.2 along a, 4.7 along b and 4.9 along c). The mean ε₁ first rises through zero at 5.41 eV, but with an ε₂ of 4.1 that is too damped to count as a plasmon. With such a loss a zero counts only if its width is under a fifth of its energy, and this one's width is 4.51 eV. The mean ε has no plasmon up to 24 eV.", "The transitions between bands give a mean ε₂ of 55 at 0.5 eV, 30 at 1 eV, 18 at 2 eV, 9.7 at 3 eV and 4.7 at 5 eV. It is already over 1 at 0.3 eV, the lowest energy that is looked at, so no onset is given.", "At 633 nm (1.96 eV) the mean ε is −9.5 + 19i, so that −ε₁/ε₂ is 0.50, and a flat surface reflects 64%, as a mean over polarisations.", "It reflects 52% at 450 nm, 60% at 550 nm and 64% at 650 nm. In daylight that is a lightness L* of 82, with a* = 0 (red is positive and green negative) and b* = 8 (yellow is positive and blue negative), for a chroma of 8.", "An opaque piece absorbs 37% of sunlight (AM1.5G), and a free film 10 nm thick, with its ε averaged over directions, would pass 28% of daylight.", "A sphere of it in water, far smaller than the wavelength, has a cross-section for absorption, in μm² for each μm³, of 21 from 400 to 700 nm and 5.0 from 700 to 1350 nm, as means over photon energy. It has no strong, clear peak between 0.5 and 5 eV, but rises to 79 by 5 eV. The sphere's plasmon needs ε₁ near −3.5 and a small ε₂.", "From 800 to 2500 nm the transitions between bands give a mean ε₂ of 31. Within that range their ε₂ is 55 at 0.5 eV, 30 at 0.75 eV, 30 at 1 eV, 29 at 1.25 eV and 26 at 1.5 eV.", "From 5.34 eV to 5.50 eV, ε₁ is negative for one polarisation and positive for another. But to count as hyperbolic it has to be larger in size than ε₂ in both, and no such range is 0.05 eV wide. Within that stretch it comes nearest at 5.42 eV, where ε is −0.16 + 4.2i along a, 0.05 + 4.0i along b and 0.17 + 4.2i along c.", "These values are from the mean of the spectra on several k-meshes, whose plasma energies are 4.9, 5.0 and 5.0 eV."]}], "notes_on_the_results": {"notes": ["The free electrons' plasma energy is 5.30 eV (5.4 along a, 5.2 along b and 5.3 along c). The mean ε₁ first rises through zero at 5.38 eV, but with an ε₂ of 4.2 that is too damped to count as a plasmon. With such a loss a zero counts only if its width is under a fifth of its energy, and this one's width is 4.98 eV. The mean ε has no plasmon up to 24 eV.", "The mean ε₂ of the transitions between bands is already over 1 at 0.3 eV, the lowest energy that is looked at, so no onset is given.", "The absorption of a small sphere of it in water has no strong, clear peak between 0.5 and 5 eV, but rises to 80 μm² per μm³ by 5 eV. The sphere's plasmon needs ε₁ near −3.5 and a small ε₂.", "The remaining notes are on the crystal's structure and ground state.", "Started from a learned potential's guess instead, DFT relaxes the crystal into another form, with space group Cmmm and 16.04 Å³ per atom, which is 10 meV per atom lower.", "Another structure of this formula, one from Alexandria in space group Immm, lies 10 meV per atom below the crystal."]}, "run_times": {"this_property": ["Our DFT code, r²SCAN single point with independent-particle optics (12 atoms, 320 k-points, 80-point k-mesh for the optics, 198 bands, k·p interpolation between the k-points): 4.9 min on 4 vCPUs (Intel Xeon)."]}}